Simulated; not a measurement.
{"formula": "CaMgOS", "space_group": "Pca2_1", "property": "surface energy and band edges", "of": {"face": "(1 0 0)", "termination": "Mg, with O at 0.09 Å beneath it as cut"}, "method": {"name": "r²SCAN on a slab, with HSE06 for the band edges that are marked so", "program": "dft", "known_error": "In our tests on ten faces, ionisation energies were on average 0.4 eV off in HSE06 and 0.8 in r²SCAN, and up to 1.1 and 1.7 too low (MgO), and seven faces' affinities 0.3 and 0.4 eV off on average, and up to 0.9 and 1.2; the surface energy is untested."}, "notes": ["The cut breaks 8.1 Ca–S (2.87 to 2.98 Å) and 4.1 Mg–O (1.96 Å) bonds per nm², for the two new faces together.", "The slab is bare and stoichiometric. A learned potential (PET-OMat) chose its cut and starting positions, from which r²SCAN relaxed it, with its middle held. A reconstruction may have been missed.", "The remaining notes are on the crystal's structure and ground state.", "The gap in r²SCAN is typically 20 to 30% too narrow, by our tests."], "values": {"surface_energy_J_per_m2": 0.77, "ionisation_energy_eV": 5.17, "electron_affinity_eV": 1.72, "ionisation_energy_hse06_eV": 5.54, "electron_affinity_hse06_eV": 1.43, "gap_at_face_eV": 3.45, "tensile_surface_stress_averaged_over_directions_N_per_m": 0.2, "outer_atoms_move_out_from_slab_middle_A": {"Mg": -0.27}}, "structure": {"cell": {"a": 5.846, "b": 8.811, "c": 5.599}, "sites": [["Ca", "4a", 0.0004, 0.1668, 0], ["Mg", "4a", 0.1056, 0.5715, 0.0943], ["O", "4a", 0.0899, 0.5799, 0.4477], ["S", "4a", 0.0087, 0.1601, 0.4996]], "relaxed_in": "r²SCAN", "starting_structure": "a calculated one from the Open Quantum Materials Database", "slab": {"atoms": 48, "thickness_A": 17.5, "surface_cell": {"a": 5.6, "b": 8.81, "gamma": 90.0}}}, "ground_state": {"method": "r²SCAN", "program": "dft", "energy_above_hull_meV_per_atom": 128, "magnetic_order": "none"}, "run_times": {"this_property": ["The learned potential PET-OMat, first guess at the structure, which DFT may not use (16 atoms): 9 s on 4 vCPUs (AMD EPYC).", "The learned potential PET-OMat, screening and relaxations of candidate slabs, 3 runs (at most 128 atoms): from 44 s (1 face) to 4.2 min (12 faces) on 16 vCPUs, summing to 6.3 min.", "r²SCAN relaxation in a fixed cell, 6 runs (cell with vacuum): from 16 s (48 atoms, 9 k-points, 2 steps) to 40 s (80 atoms, 6 k-points, 5 steps) on 16 vCPUs (Intel Xeon), summing to 2.5 min.", "r²SCAN single point, 7 runs: from 22 s (16 atoms, 56 k-points) to 70 s (48 atoms, 3 k-points, cell with vacuum) on 4 vCPUs (Intel Xeon), summing to 4.8 min.", "r²SCAN single point, 5 runs (cell with vacuum): from 15 s (32 atoms, 12 k-points) to 55 s (80 atoms, 8 k-points) on 16 vCPUs (Intel Xeon), summing to 3.1 min.", "r²SCAN single point with band energies, 3 runs (cell with vacuum): from 1.7 min (48 atoms, 12 k-points, bands at 29 k-points) to 4.8 min (80 atoms, 8 k-points, bands at 18 k-points) on 16 vCPUs (Intel Xeon), summing to 8.3 min.", "r²SCAN single point with band energies (16 atoms, 24 k-points, bands at 1 k-point): 8 s on 4 vCPUs (Intel Xeon).", "HSE06 single point, 4 runs: from 13 s (16 atoms, 24 k-points) to 3.1 min (48 atoms, 3 k-points, cell with vacuum) on 16 vCPUs, summing to 7.3 min.", "Together these used 7.7 vCPU-hours.", "These runs were for 3 cuts of its faces together."]}}